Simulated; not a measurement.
{"formula": "Na2MoReO6", "space_group": "P2_1/c", "property": "electric field gradients and quadrupole couplings", "method": {"name": "r²SCAN+U (U = 2.7 eV on Mo)", "program": "dft", "known_error": "In our tests on 74 crystals, none a known magnet or with a U, 83 quadrupole couplings lay typically 10% from the measured ones, but small ones can be far off, and in four salts with nearly degenerate d orbitals Fe's Mössbauer splittings were mostly 1.6 to 3 times too large."}, "notes": ["The gradients are for atoms at rest. Vzz is the tensor's principal value of largest size. A coupling is the size of eQVzz/h, for the isotope's tabulated quadrupole moment Q (Stone, IAEA, INDC(NDS)-0833, 2021). A site's number counts its element's sites in the structure's order. The gradients are calculated with harder PAW data than usual, which can change the gradients at elements other than Re by about a tenth.", "Spin–orbit coupling is left out, which can move the gradients at and beside Re. In our tests it moved some heavy elements' by next to nothing, and Bi's in Bi₂Se₃ by over half.", "The remaining notes are on the crystal's structure and ground state.", "The gap in r²SCAN+U may be too narrow, but a U on Mo or W can also open a gap in a crystal that is really a metal.", "r²SCAN+U can choose the wrong magnetic order, or give one to a crystal that really has none."], "caution": "Some of these results are doubtful; see the notes after them.", "structure": {"cell": {"a": 5.42, "b": 5.47, "c": 9.416, "beta": 125.13}, "sites": [["Na", "4e", 0.2548, 0.0252, 0.75], ["Mo", "2a", 0, 0, 0], ["Re", "2d", 0.5, 0, 0.5], ["O", "4e", 0.1966, 0.0111, 0.2599], ["O", "4e", 0.257, 0.7066, 0.0315], ["O", "4e", 0.3278, 0.2256, 0.0328]], "relaxed_in": "r²SCAN+U (U = 2.7 eV on Mo)", "starting_structure": "a calculated one from the Open Quantum Materials Database"}, "values": {"sites": {"Na": {"Vzz_1e21_V_per_m2": -0.57, "asymmetry": 0.87, "isotope": "23Na", "quadrupole_coupling_size_MHz": 1.43, "highest_NQR_line_MHz": 0.799}, "Mo": {"Vzz_1e21_V_per_m2": 0.59, "asymmetry": 0.47, "isotope": "95Mo", "quadrupole_coupling_size_MHz": 0.315, "highest_NQR_line_MHz": 0.091}, "Re": {"Vzz_1e21_V_per_m2": -1.36, "asymmetry": 0.58, "Vzz_axis": "at 47° to its shortest bond (to O)", "isotope": "187Re", "quadrupole_coupling_size_MHz": 63.6, "highest_NQR_line_MHz": 18.1}, "O1": {"Vzz_1e21_V_per_m2": 4.2, "asymmetry": 0.58, "isotope": "17O", "quadrupole_coupling_size_MHz": 2.6, "highest_NQR_line_MHz": 0.737}, "O2": {"Vzz_1e21_V_per_m2": 4.37, "asymmetry": 0.14, "isotope": "17O", "quadrupole_coupling_size_MHz": 2.71, "highest_NQR_line_MHz": 0.809}, "O3": {"Vzz_1e21_V_per_m2": 4.4, "asymmetry": 0.2, "isotope": "17O", "quadrupole_coupling_size_MHz": 2.72, "highest_NQR_line_MHz": 0.811}}}, "ground_state": {"method": "r²SCAN+U", "program": "dft", "energy_above_hull_meV_per_atom": 4, "magnetic_order": "antiferromagnetic"}, "notes_on_the_results": {"notes": ["By Löwdin's projections, Re's d orbitals hold 4.65 electrons, and dxy + dx²−y² − (dxz + dyz)/2 − dz² is −0.02, with z along the axis of Vzz. These counts move charge from anions to cations, so they compare only between sites with like neighbours, and to about 0.03 electron. A positive imbalance makes Vzz more positive, but uneven p orbitals, which aren't counted, often outweigh it.", "The gradients are those of the magnetic state, whose order, uneven filling of the orbitals or slight distortion can give a site a gradient or an asymmetry that the structure's symmetry forbids. Where it makes a site's atoms differ, the largest is given. Vzz runs from −0.57 to −0.48 at Na. An NQR line leaves out the hyperfine field of that order, which would split it.", "Where the asymmetry is near 1, Vzz's sign and axis say little.", "The remaining notes are on the crystal's structure and ground state.", "In its magnetic order, a distortion shifts atoms by up to 0.01 Å, which is averaged out in the structure that is given.", "The ground state's band edges weren't searched for again with spin–orbit coupling, so its gap with that may be too wide."]}, "run_times": {"this_property": ["r²SCAN+U single point with electric field gradients (40 atoms, 100 k-points, spin-polarised, 800 eV cutoff): 12 min on 16 vCPUs (Intel Xeon).", "r²SCAN+U single point (40 atoms, 100 k-points, spin-polarised): 4.1 min on 16 vCPUs (Intel Xeon).", "Together these used 4.2 vCPU-hours."]}}